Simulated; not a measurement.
{"title": "Selective deposition: Ru(tmm)(CO)₃ [tricarbonyl(trimethylenemethane)ruthenium] on a layer of the inhibitor SiMe(NMe₂)₃ [tris(dimethylamino)(methyl)silane] on methylated amorphous SiO₂ (a model of SiOCH), with 2.8 Si–CH₃ and 1.4 OH per nm²", "layer": {"each_molecule_binds_by": "SiMe(NMe₂)₃ + H* → SiC₅H₁₅N₂* + C₂H₇N", "molecules_in_the_full_cell": 1, "molecules_per_nm2": 0.7, "note": "The layer is taken as given here, whether or not it would form and last at a process's temperature."}, "notation": "A star marks what is bound to the surface, and an inhibitor's group is written as its formula in square brackets.", "series": [{"series": "Selective deposition: Ru(tmm)(CO)₃ [tricarbonyl(trimethylenemethane)ruthenium] on a layer of SiMe(NMe₂)₃ [tris(dimethylamino)(methyl)silane] on each surface", "what_changes": "the surface"}, {"series": "Selective deposition: each precursor on a layer of SiMe(NMe₂)₃ [tris(dimethylamino)(methyl)silane] on methylated amorphous SiO₂ (a model of SiOCH), with 2.8 Si–CH₃ and 1.4 OH per nm²", "what_changes": "the precursor"}, {"series": "Selective deposition: Ru(tmm)(CO)₃ [tricarbonyl(trimethylenemethane)ruthenium] on a layer of each inhibitor on methylated amorphous SiO₂ (a model of SiOCH), with 2.8 Si–CH₃ and 1.4 OH per nm²", "what_changes": "the inhibitor"}], "method": {"slab": "The slab was cut from a glass that the learned potential PET-MAD-S 1.6 quenched from the melt, and that r²SCAN+rVV10 relaxed to zero stress. Its lower part is held, and the cut bonds there are capped with H or OH. That potential chose which silanols to condense, and CH₃ then took the place of four of the six OH that were left. One OH lies in the open, and the other is sheltered, on a Si that also bears a CH₃. r²SCAN+rVV10 relaxed that, and found none of a learned potential's annealed forms lower. Learned potentials proposed the layer's packing. For this record DFT relaxed all but the 34 held atoms of the slab's 131 (Si₃₀C₉H₃₄N₂O₅₆), in a periodic cell of 12.05 by 12.04 Å at 91° (1.45 nm²) that is 30 Å high.", "dft": "Plane-wave PAW DFT, with a cutoff of 540 eV (around which the plane waves fade out), the Γ point alone, Gaussian smearing of 0.01 eV and a dipole correction. Each gas is one molecule in a box, at the same cutoff. Structures were converged on r²SCAN+rVV10's own forces, to 0.05 eV/Å, or at worst 0.1, unless a doubt says otherwise, by our optimiser, in which a learned potential only chooses the next point. Each energy is then a single point with a search for lower electronic states, magnetic ones included. The values in HSE06-D3(BJ), optB88-vdW, rev-vdW-DF2 and ωB97M-V are such single points on r²SCAN+rVV10's structures, and not those methods' own minima or saddles.", "search": "The structures were proposed by the potential PET-MAD (PET-MAD-S 1.6, learned from r²SCAN without spin), with D3(BJ) added. For binding, the whole precursor was dropped on the layer from up to 32 starts, and the lowest were briefly annealed with the layer. A reaction's own start counts as bound too, unless the potential's way in to it has a hump that would hinder it. A lower start behind such a hump is noted, or listed as a reaction if it binds by over 1.8 eV. Each search's energies count from the lowest, in DFT, of a few forms of the layer alone, among them any lower one that it had itself made. These reactions were searched, unless a note says otherwise: the sort that is fastest on the clean face and up to two others, at the roomiest places that the layer leaves, and the likeliest of a few sorts of attack on the inhibitor. For each, the precursor was lowered into the layer from up to 32 starts, held with its bonds half made, and annealed. The lowest structures were climbed to saddles, or scanned along those bonds. Where the top was low, the precursor was also drawn back out by stages, to look for a higher point on its way in. DFT then converged the best path's top and its products, but didn't follow the path between them. A saddle has a negative curvature in DFT along the reacting bonds, and may have soft unstable motions besides. Where none was reached, the top is a structure that springs held, without the springs' energy, which can lie above or below the true saddle. Where the way in has a top too, the values are for the one whose free energy at 500 K is estimated to be higher, and each rate takes whichever is higher by its own method and temperature. A second learned potential also annealed some of the best structures, and its structure is used where DFT found that clearly lower. A lower pose or path, or another reaction altogether, may exist.", "states": "All of these are r²SCAN+rVV10's, unless a key names another method. An atom's number is its place in the cell, and a bonded neighbour is any atom within about 1.3 times the sum of the covalent radii, which at a saddle can be a mere contact. Energies count from the surface before the step, with any arriving gas far away. A slab's gap and edges are those of the whole thin slab at its k-points, surface states and underside included, so they aren't the material's own. The dipole is the whole cell's, and is positive where its positive end is on top. The room above a site is the mean distance to the inhibitors' nearest heavy atom from points 1.5, 3 and 4.5 Å above it, each counted up to 6 Å. Positions are those of the precursor and the atoms that hold it, with the vacuum along +z.", "rates": "Rates are by transition-state theory, from each named method's energies on r²SCAN+rVV10's structures, with a value for each temperature. The spread is the range of the methods' logarithms. rev-vdW-DF2 and optB88-vdW are close kin, so their agreement shows little. Gases are ideal, with their translation, rigid rotation, symmetry number and spin. Estimated vibrations come from a rule of ours, which turns a gas's rigid motions into soft vibrations and is fitted to calculated ones, so their prefactors are only typical ones. On 919 calculated states, most of them outside that fit, it misses the free energy's thermal part by 12% on average (about 13-fold in a rate at 280 °C), and by far more with bulky ligands, so it's shifted to match a like calculated state where there is one. For a bulky precursor that is bonded or reacting on an insulator's layer, that shift instead comes from fits of ours to how tightly its structure is held, made on about 4,000 calculated states. With each face left out in turn, they miss those states' thermal part by 5% on average (about threefold in a rate at 250 °C). They're less sure in the most crowded states, and at a top that is no saddle. Every site is taken to cover 0.2 nm², to match the calculated one, to ignore its neighbours and to trap each molecule that strikes it while it's empty. Desorption follows from that by detailed balance. “At once” marks a constant over kT/h, about 10¹³ s⁻¹, where this theory fails and no spread is given. A reaction's rate is how fast an unreacted site is converted for good, if that were its only reaction. A product can fall back until its by-product leaves, or until a further step uses it up, which is assumed to take a second. Only the time that a site spends unreacted is counted, so a rate can exceed that step's. The rate includes the wait for a molecule, so it can't exceed the collisions, and methods that all reach that limit may still differ on the barrier. Tunnelling, other conformers and a weakly bound molecule's free gliding are left out, so the spread isn't the whole error. These are single steps on an ideal face, and not rates of growth."}, "known_errors": ["This method's transition states missed our check against measurements: r²SCAN+rVV10 put 18 of 19, mostly of small molecules on silicon and metals, lower against the gas than experiments do, and was off by 0.38 eV on average (76% of their mean size, or 3.7 decades in a rate at 250 °C), and rev-vdW-DF2 by 0.30 eV (59%). A second check judged r²SCAN+rVV10's mean errors by pass marks that we fixed beforehand. Its measurements are mostly of small molecules, and its desorptions mostly of weakly bound ones, near 200 K. The 55 free-energy barriers to desorption from metals were 22% off, mostly too high, which passes, but is no better than guessing one value for all (rev-vdW-DF2 was 30% off, mostly too low, and misses). Without Au and Ag r²SCAN+rVV10's error is 32%, which would miss. The 31 on bare oxides and graphite were 18% off, which passes (rev-vdW-DF2 was 29% off, and misses). The 20 prefactors of desorption were 1.5 decades off, mostly too high, which only just passes, but is no better than guessing one value for all. The 16 free-energy barriers to a first reaction on metals were 26% off, mostly too low, which misses (rev-vdW-DF2 was 26% off, mostly too low, and misses). The 14 free-energy barriers to a layer's decomposition on metals were 51% off, mostly too high, which misses, and is no better than guessing one value for all (rev-vdW-DF2 was 50% off, and misses). The worst was four times too high, in a perfect layer that left its fragments no free site, and 3 more layers gave no value. The 10 chances that a precursor reacts at a collision were 4.2 decades off, too high in 8, which misses, and is no better than guessing one value for all (rev-vdW-DF2 was 4.0 decades off, too high in 8, and misses). About half of those references are our estimates from the dose that saturates a face, whereas the calculation is for its best site. The 12 chances that H₂ or CH₄ reacts at a collision with a metal were 1.6 decades off, too high in 12, which passes (rev-vdW-DF2 was 1.0 decades off, too high in 10, and passes). The 43 full layers' densities were 27% off, which misses. On metals the outcome was right for 42 of 43 molecules that react on heating, and 18 of 27 that leave whole, which misses. Another 5 of its slowest cases hadn't ended. No rate was checked for a precursor of Mo, Ru or Hf, on a native oxide, or for any precursor on a layer.", "The layer is one packing in a small periodic cell, on an ideal slab, and a missing molecule repeats in every cell. A real layer has a range of gaps, and boundaries and dirt, and can spread aside to make room. A co-reactant can also change it, as by hydrolysing a silane's remaining ligands. So these numbers don't say whether a real film grows. No barrier in a layer has been checked against a measurement.", "Forty cases on layers were searched again, from another seed and with twice the effort. In r²SCAN+rVV10, 76 bound states moved by 0.06 eV on average (5% of the binding), and three were lower by 0.2 to 0.9 eV. 126 reactions' tops moved by 0.15 eV (13% of their mean distance from the gas's level): 12 were lower by 0.2 to 1.3 eV, and 14 higher by 0.2 to 1.0. So the fastest rate at 250 °C moved over a hundredfold on 17 of 75 faces. Both searches share their potentials and their rules for sites, and can miss the same path.", "Outside the rates, energies are electronic ones, extrapolated to no smearing, with no zero-point, thermal or entropy terms and no spin–orbit coupling. They hold for this slab and coverage, and the slab's size wasn't varied for this case.", "These are calculated steps on ideal slabs, and no forecast of whether or where a film grows, even where the methods agree. A rule that we built on such steps called 22 of 50 published cases of selective deposition rightly (44%), where always saying “no selectivity” gets 25.", "The SiOCH slab may not be in its lowest form. "], "doubts": ["This is one patch of 1.5 nm² of one glass, whose sites differ from each other and from other patches'. It has strained small rings, and hollows about 5 Å deep. Its methyls are all on top, where a real low-k film also has them inside, and often pores."], "on_the_full_layer": {"the_layer_alone": {"room_above_the_roomiest_site_Å": 6.0, "gap_eV": {"r²SCAN+rVV10": 3.78, "HSE06-D3(BJ)": 4.68}, "band_edges_from_the_vacuum_eV": {"r²SCAN+rVV10": {"highest_filled": -5.0, "lowest_empty": -1.22}, "HSE06-D3(BJ)": {"highest_filled": -5.68, "lowest_empty": -1.0}}, "dipole_e_Å": 0.02}, "binding": {"value": {"quantity": "adsorption energy of the whole precursor, which is negative where it binds", "eV": {"r²SCAN+rVV10": -0.56, "HSE06-D3(BJ)": -0.63, "optB88-vdW": -0.77, "rev-vdW-DF2": -0.5, "ωB97M-V": -0.59}, "agreement": "The slab's 5 methods with dispersion agree on the sign, and span 0.27 eV, or 48% of r²SCAN+rVV10's value."}, "held_by": "no bond or hydrogen bond, going by distances", "shortest_distances_Å": {"its H to the face's Si": 2.88}, "height_of_its_Ru_above_the_undisturbed_layer's_highest_heavy_atom_Å": -0.7, "bader_charge_of_the_bound_molecule_e": -0.01}, "reactions": [{"sort": "addition of the face's O–H to its tmm ligand and its Ru", "equation": "O–H* + Ru(tmm)(CO)₃ → O–Ru(CO)₃(tmm·H)*"}, {"sort": "loss of its CO to the gas", "equation": "Ru(tmm)(CO)₃ → Ru(tmm)(CO)₂* + CO", "outcome": "DFT converged a saddle, which in the learned potential leads from the whole precursor to the products. On the way in between the inhibitors, the potential found no hump that lay above both its own top of the reaction and a level 1.1 eV under the gas.", "values": [{"quantity": "energy of the saddle, from the layer and the gas apart", "eV": {"r²SCAN+rVV10": 1.42, "HSE06-D3(BJ)": 1.31, "optB88-vdW": 1.12, "rev-vdW-DF2": 1.45, "ωB97M-V": 1.15}, "agreement": "The slab's 5 methods with dispersion agree on the sign, and span 0.33 eV, or 23% of r²SCAN+rVV10's value."}, {"quantity": "barrier, from the bound precursor to the saddle", "eV": {"r²SCAN+rVV10": 1.97, "HSE06-D3(BJ)": 1.95, "optB88-vdW": 1.89, "rev-vdW-DF2": 1.94, "ωB97M-V": 1.74}, "agreement": "The slab's 5 methods with dispersion span 0.23 eV, or 12% of r²SCAN+rVV10's value."}, {"quantity": "that top less the same reaction's on the clean face, each from its own reactants apart, in its own cell and at its own best site, which needn't be the same one", "eV": {"r²SCAN+rVV10": 0.22, "HSE06-D3(BJ)": 0.16, "optB88-vdW": 0.17, "rev-vdW-DF2": 0.24, "ωB97M-V": 0.03}, "agreement": "The slab's 5 methods with dispersion agree on the sign, and span 0.21 eV, or 95% of r²SCAN+rVV10's value."}, {"quantity": "reaction energy with all the products on the surface, from the layer and the gas apart", "eV": {"r²SCAN+rVV10": 1.21, "HSE06-D3(BJ)": 1.06, "optB88-vdW": 0.87, "rev-vdW-DF2": 1.23, "ωB97M-V": 0.84}, "agreement": "The slab's 5 methods with dispersion agree on the sign, and span 0.39 eV, or 32% of r²SCAN+rVV10's value."}, {"quantity": "reaction energy with its last product in the gas, from the layer and the gas apart", "eV": {"r²SCAN+rVV10": 1.43, "HSE06-D3(BJ)": 1.34, "optB88-vdW": 1.21, "rev-vdW-DF2": 1.45, "ωB97M-V": 1.09}, "agreement": "The slab's 5 methods with dispersion agree on the sign, and span 0.36 eV, or 25% of r²SCAN+rVV10's value."}], "states": [{"state": "the reaction's top", "energy_eV": 1.42, "lengths_Å": {"Ru132–O80": 2.88, "Ru132–C143": 3.06}, "height_of_its_Ru_above_the_undisturbed_layer's_highest_heavy_atom_Å": -0.8, "bonded_neighbours_Å": {"O80": "Si75 1.63, Si79 1.67", "Ru132": "C145 1.88, C147 1.88, C134 2.07, C136 2.12, C135 2.26, C133 2.29", "C143": "O144 1.13"}, "bader_charges_e": {"O80": -1.67, "Ru132": 0.85, "C143": 1.17}, "gap_eV": {"r²SCAN+rVV10": 2.35, "HSE06-D3(BJ)": 3.43}, "dipole_e_Å": -0.13}, {"state": "the products on the surface", "energy_eV": 1.21, "lengths_Å": {"Ru132–O80": 2.49, "Ru132–C143": 5.9}, "height_of_its_Ru_above_the_undisturbed_layer's_highest_heavy_atom_Å": -1.1, "bonded_neighbours_Å": {"O80": "Si75 1.65, Si79 1.69", "Ru132": "C145 1.87, C147 1.89, C134 2.07, C136 2.14, C133 2.26, C135 2.26", "C143": "O144 1.13"}, "bader_charges_e": {"O80": -1.66, "Ru132": 0.85, "C143": 1.22}, "gap_eV": {"r²SCAN+rVV10": 2.92, "HSE06-D3(BJ)": 4.01}, "dipole_e_Å": -0.28}, {"state": "the surface without what leaves", "energy_eV": 1.43, "lengths_Å": {"Ru132–O80": 2.5}, "height_of_its_Ru_above_the_undisturbed_layer's_highest_heavy_atom_Å": -1.1, "bonded_neighbours_Å": {"O80": "Si75 1.65, Si79 1.69", "Ru132": "C145 1.87, C147 1.89, C134 2.07, C136 2.13, C135 2.26, C133 2.26"}, "bader_charges_e": {"O80": -1.66, "Ru132": 0.85}, "gap_eV": {"r²SCAN+rVV10": 2.9, "HSE06-D3(BJ)": 3.98}, "dipole_e_Å": -0.28}], "positions_Å": {"the reaction's top": "Si75 1.14 8.44 14.36; Si79 -0.68 6.36 14.93; O80 0.24 7.65 15.47; Ru132 1.39 7.44 18.10; C133 3.57 8.12 18.06; C134 2.67 8.88 18.85; C135 1.70 9.67 18.18; C136 2.12 8.14 19.96; H137 4.26 7.44 18.54; H138 3.87 8.51 17.09; H139 0.95 10.19 18.77; H140 1.94 10.11 17.22; H141 1.36 8.62 20.58; H142 2.76 7.43 20.48; C143 3.10 5.98 16.02; O144 3.88 5.19 16.23; C145 1.65 5.62 18.52; O146 1.85 4.56 18.92; C147 -0.45 7.43 18.48; O148 -1.56 7.44 18.81"}}, {"sort": "an attack at a lone pair of the inhibitor's N", "equation": "[C₅H₁₅N₂Si]* + Ru(tmm)(CO)₃ → [C₅H₁₅N₂Si]Ru(tmm)(CO)₂* + CO", "outcome": "DFT converged a saddle. On the way in between the inhibitors, the potential found no hump that lay above both its own top of the reaction and a level 1.1 eV under the gas.", "doubts": ["Some of these results are doubtful; see the notes after them."], "values": [{"quantity": "energy of the saddle, from the layer and the gas apart", "eV": {"r²SCAN+rVV10": 1.46, "HSE06-D3(BJ)": 1.51, "optB88-vdW": 1.24, "rev-vdW-DF2": 1.51, "ωB97M-V": 1.34}, "agreement": "The slab's 5 methods with dispersion agree on the sign, and span 0.27 eV, or 18% of r²SCAN+rVV10's value."}, {"quantity": "barrier, from the bound precursor to the saddle", "eV": {"r²SCAN+rVV10": 2.02, "HSE06-D3(BJ)": 2.14, "optB88-vdW": 2.02, "rev-vdW-DF2": 2.0, "ωB97M-V": 1.93}, "agreement": "The slab's 5 methods with dispersion span 0.21 eV, or 10% of r²SCAN+rVV10's value."}, {"quantity": "reaction energy with all the products on the surface, from the layer and the gas apart", "eV": {"r²SCAN+rVV10": 0.55, "HSE06-D3(BJ)": 0.53, "optB88-vdW": 0.36, "rev-vdW-DF2": 0.66, "ωB97M-V": 0.21}, "agreement": "The slab's 5 methods with dispersion agree on the sign, and span 0.45 eV, or 82% of r²SCAN+rVV10's value."}, {"quantity": "reaction energy with its last product in the gas, from the layer and the gas apart", "eV": {"r²SCAN+rVV10": 0.77, "HSE06-D3(BJ)": 0.79, "optB88-vdW": 0.68, "rev-vdW-DF2": 0.86, "ωB97M-V": 0.45}, "agreement": "The slab's 5 methods with dispersion agree on the sign, and span 0.41 eV, or 53% of r²SCAN+rVV10's value."}], "states": [{"state": "the reaction's top", "energy_eV": 1.46, "lengths_Å": {"Ru132–N124": 2.95, "Ru132–C143": 2.73}, "height_of_its_Ru_above_the_undisturbed_layer's_highest_heavy_atom_Å": 0.5, "bonded_neighbours_Å": {"N124": "C123 1.47, C125 1.47, Si109 1.77", "Ru132": "C147 1.87, C145 1.88, C134 2.08, C136 2.14, C135 2.26, C133 2.32", "C143": "O144 1.14"}, "bader_charges_e": {"N124": -1.45, "Ru132": 0.86, "C143": 1.11}, "gap_eV": {"r²SCAN+rVV10": 2.91, "HSE06-D3(BJ)": 3.78}, "dipole_e_Å": -0.47}, {"state": "the products on the surface", "energy_eV": 0.55, "lengths_Å": {"Ru132–N124": 2.28, "Ru132–C143": 6.0}, "height_of_its_Ru_above_the_undisturbed_layer's_highest_heavy_atom_Å": 0.3, "bonded_neighbours_Å": {"N124": "C125 1.47, C123 1.48, Si109 1.80, Ru132 2.28", "Ru132": "C147 1.87, C145 1.88, C134 2.07, C136 2.18, C133 2.26, C135 2.27, N124 2.28", "C143": "O144 1.13"}, "bader_charges_e": {"N124": -1.42, "Ru132": 0.9, "C143": 1.2}, "gap_eV": {"r²SCAN+rVV10": 3.52, "HSE06-D3(BJ)": 4.57}, "dipole_e_Å": -0.66}, {"state": "the surface without what leaves", "energy_eV": 0.77, "lengths_Å": {"Ru132–N124": 2.28}, "height_of_its_Ru_above_the_undisturbed_layer's_highest_heavy_atom_Å": 0.4, "bonded_neighbours_Å": {"N124": "C125 1.48, C123 1.48, Si109 1.80, Ru132 2.28", "Ru132": "C147 1.87, C145 1.88, C134 2.07, C136 2.18, C133 2.26, C135 2.26, N124 2.28"}, "bader_charges_e": {"N124": -1.42, "Ru132": 0.9}, "gap_eV": {"r²SCAN+rVV10": 3.79, "HSE06-D3(BJ)": 4.54}, "dipole_e_Å": -0.65}], "notes_on_the_results": {"doubts": ["Its saddle wasn't followed down to the reactants and the products."]}}], "rates": {"celsius": [150, 250, 350], "gas_pressure_Pa": 10, "log10_collisions_with_a_site_per_second": [4.2, 4.2, 4.1], "the_whole_molecule": {"vibrations": "estimated", "entropy_of_adsorption_J_per_mol_K_at_250_C_and_1_bar": -184, "desorption": {"log10_rate_constant_per_second": {"r²SCAN+rVV10": [12.3, "at once", "at once"], "rev-vdW-DF2": ["at once", "at once", "at once"], "optB88-vdW": [9.7, 11.2, 12.2], "HSE06-D3(BJ)": [11.3, 12.5, "at once"], "ωB97M-V": [11.8, 13.0, "at once"]}}, "log10_share_of_sites_taken_if_it_did_not_react": {"r²SCAN+rVV10": [-8.0, -9.1, -9.8], "rev-vdW-DF2": [-8.7, -9.7, -10.3], "optB88-vdW": [-5.5, -7.0, -8.1], "HSE06-D3(BJ)": [-7.1, -8.4, -9.2], "ωB97M-V": [-7.6, -8.8, -9.5], "spread": [3.2, 2.7, 2.2]}}, "reactions": [{"equation": "O–H* + Ru(tmm)(CO)₃ → O–Ru(CO)₃(tmm·H)*"}, {"equation": "Ru(tmm)(CO)₃ → Ru(tmm)(CO)₂* + CO", "vibrations": "estimated", "over_its_transition_state_from_the_bound_molecule": {"log10_prefactor_per_second_at_250_C": 13.3, "arrhenius_activation_energy_eV_at_250_C": {"r²SCAN+rVV10": 1.94, "rev-vdW-DF2": 1.91, "optB88-vdW": 1.86, "HSE06-D3(BJ)": 1.92, "ωB97M-V": 1.71}, "log10_rate_constant_per_second": {"r²SCAN+rVV10": [-9.9, -5.5, -2.4], "rev-vdW-DF2": [-9.5, -5.2, -2.2], "optB88-vdW": [-8.9, -4.7, -1.8], "HSE06-D3(BJ)": [-9.6, -5.2, -2.2], "ωB97M-V": [-7.1, -3.2, -0.6], "spread": [2.8, 2.3, 1.8]}}, "log10_reverse_rate_constant_per_second": {"r²SCAN+rVV10": [8.3, 8.9, 9.3], "rev-vdW-DF2": [8.2, 8.8, 9.2], "optB88-vdW": [7.8, 8.5, 9.0], "HSE06-D3(BJ)": [7.8, 8.5, 8.9], "ωB97M-V": [7.1, 7.9, 8.5], "spread": [1.2, 1.0, 0.8]}, "desorption_of_its_by_product": {"log10_prefactor_per_second_at_250_C": 13.9, "arrhenius_activation_energy_eV_at_250_C": {"r²SCAN+rVV10": 0.19, "rev-vdW-DF2": 0.19, "optB88-vdW": 0.3, "HSE06-D3(BJ)": 0.24, "ωB97M-V": 0.21}, "log10_rate_constant_per_second": {"r²SCAN+rVV10": [11.6, 12.0, 12.3], "rev-vdW-DF2": [11.6, 12.1, 12.3], "optB88-vdW": [10.2, 10.9, 11.4], "HSE06-D3(BJ)": [11.0, 11.5, 11.9], "ωB97M-V": [11.3, 11.8, 12.1], "spread": [1.4, 1.2, 0.9]}}, "log10_chance_that_a_colliding_molecule_reacts_before_it_leaves": {"r²SCAN+rVV10": [-22.1, -18.7, -16.4], "rev-vdW-DF2": [-22.5, -19.0, -16.7], "optB88-vdW": [-18.6, -15.9, -14.0], "HSE06-D3(BJ)": [-20.9, -17.8, -15.6], "ωB97M-V": [-19.0, -16.2, -14.3], "spread": [3.9, 3.1, 2.7]}, "log10_rate_per_site_per_second_if_it_were_the_only_reaction": {"r²SCAN+rVV10": [-17.9, -14.6, -12.3], "rev-vdW-DF2": [-18.3, -14.9, -12.5], "optB88-vdW": [-14.4, -11.7, -9.9], "HSE06-D3(BJ)": [-16.7, -13.6, -11.4], "ωB97M-V": [-14.7, -12.0, -10.1], "spread": [3.9, 3.2, 2.6]}}, {"equation": "[C₅H₁₅N₂Si]* + Ru(tmm)(CO)₃ → [C₅H₁₅N₂Si]Ru(tmm)(CO)₂* + CO, where the inhibitor's group is in square brackets", "vibrations": "estimated", "over_its_transition_state_from_the_bound_molecule": {"log10_prefactor_per_second_at_250_C": 13.0, "log10_rate_constant_per_second": {"r²SCAN+rVV10": [-10.7, -6.2, -3.1], "rev-vdW-DF2": [-10.5, -6.0, -3.0], "optB88-vdW": [-10.7, -6.2, -3.1], "HSE06-D3(BJ)": [-12.2, -7.4, -4.1], "ωB97M-V": [-9.7, -5.4, -2.4], "spread": [2.5, 2.0, 1.7]}}, "log10_rate_per_site_per_second_if_it_were_the_only_reaction": {"r²SCAN+rVV10": [-18.7, -15.3, -12.9], "rev-vdW-DF2": [-19.3, -15.7, -13.3], "optB88-vdW": [-16.2, -13.2, -11.2], "HSE06-D3(BJ)": [-19.3, -15.7, -13.3], "ωB97M-V": [-17.3, -14.2, -12.0], "spread": [3.1, 2.5, 2.1]}}]}}, "run_times": ["annealing of the layer with the learned potential PET-MAD and D3(BJ) (131 atoms): 573 s on 16 vCPUs (AMD EPYC).", "search for the precursor's poses on the layer with the learned potential PET-MAD and D3(BJ) (148 atoms): 1,019 s on 16 vCPUs (AMD EPYC).", "search for the precursor's reaction in the layer with the learned potential PET-MAD and D3(BJ), 3 runs (148 atoms): 3,094 to 3,614 s each on 16 vCPUs (AMD EPYC).", "r²SCAN+rVV10 relaxation of a molecule in the DFT code, with the learned potential PET-MAD choosing the steps, 2 runs (2 to 17 atoms): 14 to 42 s each on 8 vCPUs (AMD EPYC).", "r²SCAN+rVV10 single point of a molecule in the DFT code, with a search for lower electronic states, 2 runs (2 to 17 atoms): 18 to 45 s each on 8 vCPUs (AMD EPYC).", "r²SCAN+rVV10 relaxation, with the learned potential PET-MAD choosing the steps, 12 runs (131 to 148 atoms): 40 to 337 s each on 16 vCPUs (AMD EPYC, Intel Xeon).", "anneals by molecular dynamics, and relaxations with a learned potential, and not DFT, 5 runs (148 atoms): 52 to 134 s each on one shared H100.", "r²SCAN+rVV10 single point, with a search for lower electronic states, 10 runs (131 to 148 atoms): 83 to 534 s each on 16 vCPUs (AMD EPYC, Intel Xeon).", "r²SCAN+rVV10 search for a saddle in the DFT code, with the learned potential PET-MAD choosing the steps, 4 runs (148 atoms): 223 to 754 s each on 16 vCPUs (AMD EPYC, Intel Xeon).", "rev-vdW-DF2 single point, with a search for lower electronic states (131 atoms): 173 s on 16 vCPUs (Intel Xeon).", "optB88-vdW single point, with a search for lower electronic states (131 atoms): 62 s on 16 vCPUs (AMD EPYC).", "HSE06-D3(BJ) single point, with a search for lower electronic states (131 atoms): 197 s on 16 vCPUs (AMD EPYC).", "ωB97M-V single point, with a search for lower electronic states (131 atoms): 1,465 s on 16 vCPUs (Intel Xeon).", "rev-vdW-DF2 single point of a molecule in the DFT code, with a search for lower electronic states, 2 runs (2 to 17 atoms): 12 to 36 s each on 8 vCPUs (AMD EPYC).", "optB88-vdW single point of a molecule in the DFT code, with a search for lower electronic states, 2 runs (2 to 17 atoms): 10 to 38 s each on 8 vCPUs (AMD EPYC).", "HSE06-D3(BJ) single point of a molecule in the DFT code, with a search for lower electronic states (17 atoms): 16 s on one H200.", "ωB97M-V single point of a molecule in the DFT code, with a search for lower electronic states (17 atoms): 24 s on one H200.", "HSE06-D3(BJ) single point of a molecule in the DFT code, with a search for lower electronic states (2 atoms): 11 s on 8 vCPUs (AMD EPYC).", "ωB97M-V single point of a molecule in the DFT code, with a search for lower electronic states (2 atoms): 28 s on 8 vCPUs (AMD EPYC).", "rev-vdW-DF2 single points on 9 structures in the DFT code, with a search for lower electronic states (148 atoms): 412 s on 16 vCPUs (AMD EPYC).", "optB88-vdW single points on 9 structures in the DFT code, with a search for lower electronic states (148 atoms): 407 s on 16 vCPUs (AMD EPYC).", "HSE06-D3(BJ) single points on 9 structures in the DFT code, with a search for lower electronic states (148 atoms): 1,892 s on 16 vCPUs (AMD EPYC).", "ωB97M-V single points on 9 structures in the DFT code, with a search for lower electronic states (148 atoms): 18,074 s on 16 vCPUs (Intel Xeon)."]}